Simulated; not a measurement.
{"formula": "SrCO3", "space_group": "Pnma", "property": "Seebeck coefficient against doping and temperature", "of": {"carriers": "electrons"}, "method": {"name": "Boltzmann equation at a constant relaxation time, on r²SCAN's bands with spin–orbit coupling", "program": "The DFT code and BoltzTraP2 26.3.1", "known_error": "In our only tests with gaps over 1 eV in r²SCAN, on three oxides and TiCoSb, whose gaps reach 2.2 eV, it fell short of all 14 measured coefficients, typically by a third. Our checks add no k-points between the lines that a note describes, so a value can occasionally be off by several times what they show, above all where many bands cross near an edge, as in a supercell."}, "notes": ["Each mass is that of one parabolic band with as many electrons and the same conductivity or Seebeck coefficient.", "The values without an axis are for grains of all orientations side by side.", "While one sign of carrier conducts, the coefficient depends on how the relaxation time changes with energy, and not on its length. The second set of values has scattering in proportion to the density of states, which in doped crystals missed measurements by more, nearly always falling short, and sometimes had the wrong sign.", "The highest power factor is sought among the dopings of 10¹⁷ to 10²¹ per cm³ that give the coefficient the carriers' own sign, and leave the Fermi level within 0.5 eV of the gap.", "Doping only moves the Fermi level in the static crystal's bands, which is crude at 10²¹ per cm³. Phonon drag and polarons are left out, and whether the crystal can be so doped or so heated isn't calculated.", "The remaining notes are on the crystal's structure and ground state.", "The gap in r²SCAN is typically 20 to 30% too narrow, by our tests."], "structure": {"cell": {"a": 5.987, "b": 5.114, "c": 8.434}, "sites": [["Sr", "4c", 0.2434, 0.25, 0.0837], ["C", "4c", 0.087, 0.25, 0.7416], ["O", "4c", 0.0963, 0.25, 0.5894], ["O", "8d", 0.0876, 0.0321, 0.8183]], "relaxed_in": "r²SCAN", "starting_structure": "a measured one from the Crystallography Open Database"}, "values": {"net_doping_per_cm3": [1e+18, 1e+19, 1e+20, 1e+21], "seebeck_coefficient_microvolt_per_K": {"300 K": [-494, -298, -124, -33], "600 K": [-585, -388, -199, -63], "900 K": [-640, -442, -249, -92]}, "seebeck_coefficient_with_scattering_by_density_of_states_microvolt_per_K": {"300 K": [-447, -252, -87, -12], "600 K": [-533, -336, -151, -23], "900 K": [-583, -386, -194, -38]}, "seebeck_coefficient_by_axis_microvolt_per_K": {"a": {"300 K": [-496, -300, -126, -35], "600 K": [-589, -392, -204, -70], "900 K": [-647, -449, -257, -102]}, "b": {"300 K": [-493, -298, -124, -30], "600 K": [-584, -387, -198, -60], "900 K": [-638, -440, -247, -88]}, "c": {"300 K": [-492, -297, -122, -32], "600 K": [-582, -385, -196, null], "900 K": [-634, -436, -243, null]}}, "conductivity_over_relaxation_time_1e18_per_ohm_m_s": {"300 K": [0.027, 0.27, 2.6, 21], "600 K": [0.026, 0.26, 2.5, 20], "900 K": [0.024, 0.24, 2.3, 19]}, "conductivity_over_relaxation_time_by_axis_1e18_per_ohm_m_s": {"a": {"300 K": [0.027, 0.27, 2.7, 24], "600 K": [0.026, 0.26, 2.6, 23], "900 K": [0.025, 0.25, 2.5, 22]}, "b": {"300 K": [0.027, 0.27, 2.6, 20], "600 K": [0.025, 0.25, 2.4, 19], "900 K": [0.023, 0.23, 2.3, 18]}, "c": {"300 K": [0.027, 0.27, 2.6, 20], "600 K": [0.025, 0.25, 2.4, 19], "900 K": [0.023, 0.23, 2.2, 18]}}, "fermi_level_above_the_conduction_band_bottom_eV": {"300 K": [-0.08, -0.02, 0.07, 0.32], "600 K": [-0.22, -0.1, 0.04, 0.31], "900 K": [-0.39, -0.21, -0.01, 0.29]}, "conductivity_mass_in_electron_masses": {"300 K": [1.0, 1.0, 1.1, 1.3], "600 K": [1.1, 1.1, 1.1, 1.4], "900 K": [1.2, 1.2, 1.2, 1.5]}, "seebeck_mass_in_electron_masses": {"300 K": [1.0, 1.0, 1.0, 1.1], "600 K": [1.0, 1.0, 1.0, 1.1], "900 K": [1.0, 1.0, 1.0, 1.1]}, "highest_power_factor_over_relaxation_time_1e10_W_per_m_K2_s": {"300 K": 4.0, "600 K": 11, "900 K": 19}, "doping_at_that_power_factor_per_cm3": {"300 K": 9e+19, "600 K": 2e+20, "900 K": 4e+20}, "seebeck_coefficient_at_that_power_factor_microvolt_per_K": {"300 K": -134, "600 K": -139, "900 K": -146}, "gap_of_these_bands_eV": 5.14}, "ground_state": {"method": "r²SCAN", "program": "dft", "energy_above_hull_meV_per_atom": 0, "magnetic_order": "none"}, "notes_on_the_results": {"notes": ["The bands have a gap of 5.14 eV, against a gap of 5.14 eV without spin–orbit coupling.", "Within 0.3 eV of their bottom, the conduction bands have minima at Γ (one valley).", "The sums count the calculated bands' states within 1.2 eV of the band edges, with BoltzTraP2's limit on the Fermi function's argument (fd._FD_XMAX) set to 60. For the second set, our script finds the mean squared velocity at each energy in bins of 0.005 meV, on up to eight randomly shifted k-meshes.", "BoltzTraP2 interpolated the bands from 270 k-points that symmetry leaves distinct, and misses further points near the edges by about 1 meV. The crystal's lattice planes lie up to 8.4 Å apart, so each k-point near a band edge was put on a line of 16 across the zone, at right angles to those planes. As a check, the sums were repeated with lines of half as many, and with a Fourier series that is smoother from one line to the next, each time with other random shifts. That changes the given tables of Seebeck coefficients and conductivities by 4% or less, with a coefficient's size taken as at least 86 μV/K and at most 500. Any that it changes by over 5%, or doesn't give, is null, as is an axis's coefficient wherever its conductivity is. So is any mass or power factor that rests on one, or itself changes by over 10%, or whose best doping isn't settled."]}, "run_times": {"this_property": ["r²SCAN+SOC single point with band energies, 3 runs (20 atoms, 36 k-points): from 19 s (bands at 39 k-points) to 2.5 min (bands at 177 k-points) on 16 vCPUs, summing to 3.5 min.", "BoltzTraP2, band interpolation and Boltzmann transport, 3 runs (20 atoms, 11 bands): from 23 s (270 irreducible k-points) to 28 s (141 irreducible k-points) on 4 vCPUs (AMD EPYC), summing to 75 s.", "BoltzTraP2, band interpolation and search for valleys (20 atoms, 11 bands, 99 irreducible k-points): 2 s on 4 vCPUs (Intel Xeon).", "Together these used 61 vCPU-minutes."]}}